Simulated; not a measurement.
{"material": "amorphous SiO₂/largely crystalline HfO₂ with an oxide layer of Th", "family": "dipole layers between amorphous silica and largely crystalline hafnia", "design": {"dopant": "Th", "codopant": null, "share": 50}, "added_cations_1e14_per_cm2": {"Th": 7.26}, "method": "Learned potentials made this structure. NEP89 quenched the two films, and PET-MAD relaxed them, and then, with every mass set to 25 u, melted the middle of the stack at 5000 K, held it at 3200 K for 4.5 ps, cooled it to 1400 K in 9 ps and then to 100 K, and relaxed it. r²SCAN at 500 eV (PAW, Γ point, dipole correction) then relaxed it for up to 12 steps, towards 0.12 eV/Å. Atoms tagged 0 stayed where the potentials put them, and those tagged 2 moved as one body. The undoped stacks' and crystalline oxides' values were calculated beforehand in the DFT code, with the same PAW files. A threshold shift is the vacuum step of a blank, which is the same stack with a layer of HfO₂, less this stack's.", "check_against_measurements": "This method missed its check: for six elements, differences between mean shifts were 0.32 V off, where 0.25 was allowed and predicting no change gives 0.44. That supports a large change's direction, and not its size. The other quantities are unchecked. No measured shift was compared for Th.", "limits": "There is no silicon channel, gate metal or fixed charge, and the layer was put at the interface by hand. The potentials have no explicit long-range electrostatics. PET-MAD's energies favour large dipoles more than r²SCAN's do, so it probably exaggerates differences between layers. The slab's free faces can set its gap. The melt's height is fixed by an assumed volume for each oxide, which the added thickness mostly repeats.", "note": "This is one small glass. Its step scatters from glass to glass by 0.6 to 1.2 V, depending on the layer, so only the mean of many is a prediction. A state's shares are as the DFT code divides it among the atoms, and another division would give other shares.", "zero_of_the_shifts": "The blank only adds HfO₂ to HfO₂, which should shift nothing, yet its vacuum step lies 0.26 ± 0.05 V from that of the stack with no layer, for an unknown cause. So the zero of these shifts is unsure by about that much, and those from the blank were mostly more negative than the measured ones.", "threshold_shift_of_all_cells_V": {"mean": -0.469, "standard_error": 0.066, "cells": 127, "mean_from_the_stack_with_no_layer": -0.197}, "r2SCAN": {"vacuum_step_hafnia_less_silica_eV": -1.855, "slab_gap_eV": 4.242, "highest_filled_state_shares": {"O": 0.95, "Si": 0.01, "Hf": 0.01, "Th": 0.03}, "lowest_empty_state_shares": {"O": 0.42, "Si": 0.0, "Hf": 0.53, "Th": 0.05}, "threshold_shift_V": -0.072, "largest_force_left_eV_per_angstrom": 0.08, "dopants": {"Th": {"effective_coordination_number": 5.96, "oxygen_bond_angstrom": 2.338, "share_of_its_oxygens_on_Si": 0.26, "share_of_its_oxygens_on_Hf": 0.71}}, "Si_O_Si_bridges": 43, "oxygens_on_one_Si": 10, "O_O_bonds": 0}, "structure_from_the_learned_potentials": {"cell_angstrom": [10.5, 10.5, 30.0], "elements": "O O O O Si O O Si Si Si O O Si O O O O Si Si O O O O O Si Si O Si O O O O O Si Si Si O Si Si Si Si O O O O O O Si O O O O O O O O O O Si Si Si O O Si O O Si O O O Si O O O O O Hf O O Hf O O O O Hf O O O O O O O Hf O Hf O Hf O O Hf O O Hf Hf Hf Hf O Hf Hf O O Hf O O Hf O O O O O O Hf Hf O Hf O O O O O Hf Hf Hf O O Hf O Hf O O Hf O O O O Th O O Th Th O O O O O O O O Th O Th Th O O Th O Th O", "tags": "101101000001100010010001011001010111111110001101100101011110111010010001211112222122122111112211122211121112211212122121211121121212222212211222111111111111111111111111", "positions_angstrom": [[0.576, 6.808, 13.138], [8.428, 9.501, 7.549], [1.357, 2.483, 9.65], [9.219, 4.99, 12.799], [6.46, 1.243, 6.073], [8.923, 8.626, 12.007], [7.334, 5.438, 5.79], [0.918, 10.482, 6.587], [5.293, 10.36, 8.318], [8.407, 6.592, 6.248], [3.147, 2.494, 6.156], [7.308, 6.598, 11.83], [7.525, 8.15, 11.423], [2.041, 4.934, 6.126], [6.105, 4.55, 8.04], [6.341, 0.931, 7.665], [5.218, 10.495, 9.927], [0.314, 2.493, 8.4], [7.405, 8.448, 8.245], [1.485, 10.397, 10.232], [0.814, 1.424, 7.31], [8.409, 8.034, 5.418], [5.873, 8.886, 7.856], [4.774, 5.36, 10.138], [0.693, 5.272, 6.994], [4.963, 9.431, 11.126], [5.637, 2.322, 12.46], [3.574, 0.929, 6.201], [9.287, 2.164, 8.793], [5.366, 2.83, 9.9], [3.861, 0.274, 7.677], [3.838, 9.942, 12.159], [2.281, 0.068, 5.689], [0.44, 9.493, 9.355], [4.469, 6.933, 13.996], [0.258, 5.353, 12.438], [4.462, 6.69, 12.393], [1.084, 6.528, 9.816], [9.039, 1.227, 10.13], [7.642, 5.145, 12.475], [2.892, 0.422, 13.044], [7.872, 6.982, 7.74], [10.147, 10.115, 5.638], [5.003, 0.852, 5.403], [6.3, 9.091, 12.001], [0.391, 7.994, 9.939], [0.218, 3.897, 7.659], [6.451, 2.631, 11.116], [2.273, 1.575, 12.056], [9.927, 5.966, 6.223], [1.153, 6.205, 8.222], [4.568, 8.093, 10.293], [7.592, 0.254, 5.412], [1.65, 10.096, 13.748], [3.555, 4.084, 8.167], [7.556, 1.48, 10.697], [2.535, 6.579, 10.491], [3.19, 7.83, 14.436], [1.228, 1.394, 10.854], [6.264, 4.364, 6.408], [4.096, 6.643, 10.828], [9.513, 10.237, 9.656], [0.307, 5.473, 10.792], [4.898, 4.13, 9.08], [10.155, 1.536, 11.313], [6.743, 2.852, 5.958], [3.355, 4.049, 6.541], [1.295, 4.474, 13.311], [0.94, 9.397, 7.791], [4.732, 4.597, 5.853], [8.635, 9.6, 5.94], [7.497, 8.374, 9.833], [4.416, 9.528, 22.782], [0.765, 1.095, 19.879], [5.238, 9.661, 17.435], [2.844, 0.933, 17.095], [7.087, 2.438, 20.357], [7.185, 0.781, 24.541], [1.887, 9.526, 22.575], [0.645, 2.528, 24.164], [7.185, 7.784, 24.553], [6.317, 1.557, 15.326], [7.185, 4.276, 24.548], [4.742, 4.282, 24.59], [2.092, 2.482, 20.532], [4.741, 7.776, 24.593], [4.42, 2.53, 22.777], [3.262, 9.49, 19.009], [8.285, 7.766, 21.013], [8.321, 0.767, 20.9], [0.486, 6.305, 19.26], [2.699, 7.81, 20.951], [5.89, 2.528, 24.17], [9.663, 9.527, 22.784], [4.412, 0.668, 18.676], [8.197, 0.669, 16.906], [2.083, 5.992, 20.376], [4.743, 0.78, 24.593], [7.136, 6.036, 22.592], [5.888, 9.528, 24.173], [0.56, 7.779, 15.718], [8.38, 2.423, 18.834], [7.339, 2.481, 16.797], [0.64, 6.028, 24.166], [9.721, 0.574, 18.506], [1.847, 9.645, 20.454], [8.387, 4.27, 20.887], [3.302, 7.778, 23.061], [5.884, 6.029, 24.173], [8.276, 9.441, 18.716], [3.605, 6.105, 19.097], [8.549, 7.78, 23.075], [8.297, 4.349, 16.603], [7.135, 9.53, 22.588], [1.854, 2.746, 17.378], [4.419, 6.03, 22.773], [9.997, 4.282, 24.595], [2.96, 7.632, 17.053], [1.938, 7.781, 24.539], [1.288, 3.763, 19.183], [9.665, 6.032, 22.78], [4.496, 7.819, 18.34], [7.221, 9.453, 20.42], [5.902, 4.025, 16.226], [3.305, 4.279, 23.058], [5.641, 6.416, 17.345], [6.041, 4.324, 19.977], [1.892, 2.531, 22.575], [5.882, 2.225, 18.191], [1.938, 4.275, 24.533], [7.212, 6.069, 20.43], [3.307, 0.778, 23.059], [8.553, 4.28, 23.073], [9.998, 0.78, 24.593], [9.668, 2.532, 22.781], [0.643, 9.526, 24.165], [6.866, 4.949, 13.905], [8.555, 0.779, 23.07], [1.938, 0.776, 24.529], [3.398, 2.491, 18.924], [6.938, 5.905, 15.81], [1.889, 6.035, 22.58], [9.996, 7.776, 24.597], [7.14, 2.534, 22.586], [5.869, 0.576, 20.129], [4.703, 4.349, 18.129], [8.115, 7.517, 16.2], [7.252, 4.024, 11.372], [9.825, 7.85, 17.919], [6.932, 9.693, 15.706], [3.165, 0.778, 20.917], [8.273, 6.172, 18.779], [3.214, 3.689, 16.271], [0.795, 4.637, 16.742], [0.183, 9.108, 19.626], [3.653, 1.089, 14.289], [5.926, 7.824, 19.917], [5.853, 7.451, 14.702], [10.245, 8.796, 13.68], [4.1, 5.434, 14.561], [9.692, 4.364, 18.456], [2.318, 9.471, 16.079], [10.468, 2.14, 17.381], [8.575, 9.89, 14.463], [4.832, 3.068, 14.374], [0.266, 9.911, 17.205], [1.832, 5.801, 15.144], [3.012, 4.281, 21.015]]}, "structure_after_r2SCAN": {"cell_angstrom": [10.5, 10.5, 30.0], "elements": "O O O O Si O O Si Si Si O O Si O O O O Si Si O O O O O Si Si O Si O O O O O Si Si Si O Si Si Si Si O O O O O O Si O O O O O O O O O O Si Si Si O O Si O O Si O O O Si O O O O O Hf O O Hf O O O O Hf O O O O O O O Hf O Hf O Hf O O Hf O O Hf Hf Hf Hf O Hf Hf O O Hf O O Hf O O O O O O Hf Hf O Hf O O O O O Hf Hf Hf O O Hf O Hf O O Hf O O O O Th O O Th Th O O O O O O O O Th O Th Th O O Th O Th O", "tags": "101101000001100010010001011001010111111110001101100101011110111010010001211112222122122111112211122211121112211212122121211121121212222212211222111111111111111111111111", "positions_angstrom": [[0.542, 6.693, 13.074], [8.428, 9.501, 7.549], [1.352, 2.484, 9.656], [9.16, 4.913, 12.748], [6.46, 1.243, 6.073], [8.888, 8.506, 11.961], [7.334, 5.438, 5.79], [0.918, 10.482, 6.587], [5.293, 10.36, 8.318], [8.407, 6.592, 6.248], [3.147, 2.494, 6.156], [7.246, 6.51, 11.769], [7.476, 8.069, 11.397], [2.041, 4.934, 6.126], [6.105, 4.55, 8.04], [6.341, 0.931, 7.665], [5.214, 10.468, 9.928], [0.314, 2.493, 8.4], [7.405, 8.448, 8.245], [1.475, 10.394, 10.235], [0.814, 1.424, 7.31], [8.409, 8.034, 5.418], [5.873, 8.886, 7.856], [4.775, 5.343, 10.136], [0.693, 5.272, 6.994], [4.923, 9.375, 11.089], [5.594, 2.196, 12.392], [3.574, 0.929, 6.201], [9.287, 2.164, 8.793], [5.33, 2.79, 9.854], [3.861, 0.274, 7.677], [3.787, 9.878, 12.112], [2.281, 0.068, 5.689], [0.442, 9.48, 9.354], [4.431, 6.854, 13.94], [0.196, 5.257, 12.358], [4.469, 6.654, 12.344], [1.056, 6.497, 9.812], [9.029, 1.202, 10.107], [7.587, 5.059, 12.408], [2.83, 0.333, 13.002], [7.872, 6.982, 7.74], [10.147, 10.115, 5.638], [5.003, 0.852, 5.403], [6.242, 8.997, 11.977], [0.415, 7.984, 9.944], [0.218, 3.897, 7.659], [6.412, 2.543, 11.059], [2.249, 1.546, 12.065], [9.927, 5.966, 6.223], [1.153, 6.205, 8.222], [4.481, 8.064, 10.238], [7.592, 0.254, 5.412], [1.58, 10.009, 13.674], [3.555, 4.084, 8.167], [7.531, 1.412, 10.642], [2.488, 6.479, 10.532], [3.166, 7.776, 14.348], [1.208, 1.389, 10.85], [6.264, 4.364, 6.408], [4.054, 6.611, 10.799], [9.512, 10.212, 9.649], [0.22, 5.427, 10.72], [4.898, 4.13, 9.08], [10.134, 1.528, 11.297], [6.743, 2.852, 5.958], [3.355, 4.049, 6.541], [1.228, 4.345, 13.201], [0.94, 9.397, 7.791], [4.732, 4.597, 5.853], [8.635, 9.6, 5.94], [7.464, 8.353, 9.824], [4.342, 9.393, 22.643], [0.734, 0.974, 19.731], [5.143, 9.534, 17.289], [2.816, 0.816, 17.017], [7.024, 2.28, 20.198], [7.111, 0.647, 24.403], [1.813, 9.391, 22.437], [0.571, 2.393, 24.025], [7.111, 7.649, 24.414], [6.237, 1.413, 15.266], [7.111, 4.142, 24.409], [4.668, 4.147, 24.451], [2.048, 2.348, 20.398], [4.668, 7.641, 24.454], [4.347, 2.395, 22.638], [3.214, 9.345, 18.889], [8.254, 7.631, 20.88], [8.269, 0.626, 20.77], [0.444, 6.174, 19.119], [2.628, 7.684, 20.825], [5.816, 2.394, 24.032], [9.59, 9.393, 22.646], [4.352, 0.538, 18.57], [8.158, 0.559, 16.799], [2.026, 5.867, 20.246], [4.669, 0.646, 24.454], [7.062, 5.902, 22.454], [5.815, 9.393, 24.035], [0.547, 7.6, 15.638], [8.35, 2.294, 18.714], [7.299, 2.35, 16.699], [0.566, 5.894, 24.028], [9.689, 0.421, 18.346], [1.787, 9.521, 20.314], [8.366, 4.156, 20.756], [3.228, 7.644, 22.922], [5.811, 5.894, 24.035], [8.219, 9.294, 18.556], [3.561, 5.989, 18.998], [8.475, 7.645, 22.936], [8.249, 4.212, 16.508], [7.061, 9.395, 22.45], [1.799, 2.615, 17.258], [4.345, 5.896, 22.635], [9.923, 4.147, 24.456], [2.948, 7.477, 16.93], [1.864, 7.647, 24.401], [1.253, 3.638, 19.054], [9.591, 5.897, 22.642], [4.453, 7.688, 18.226], [7.193, 9.309, 20.276], [5.85, 3.891, 16.133], [3.231, 4.145, 22.92], [5.619, 6.277, 17.275], [6.012, 4.202, 19.853], [1.818, 2.396, 22.437], [5.853, 2.106, 18.138], [1.864, 4.141, 24.394], [7.183, 5.941, 20.283], [3.233, 0.644, 22.92], [8.479, 4.146, 22.934], [9.924, 0.645, 24.454], [9.594, 2.397, 22.642], [0.57, 9.391, 24.027], [6.808, 4.848, 13.832], [8.481, 0.645, 22.932], [1.864, 0.642, 24.391], [3.364, 2.372, 18.81], [6.904, 5.777, 15.726], [1.815, 5.9, 22.441], [9.922, 7.642, 24.458], [7.066, 2.4, 22.448], [5.824, 0.41, 20.008], [4.645, 4.226, 18.035], [8.103, 7.37, 16.063], [7.208, 3.937, 11.314], [9.791, 7.711, 17.76], [6.884, 9.577, 15.61], [3.12, 0.642, 20.78], [8.25, 6.039, 18.634], [3.182, 3.572, 16.172], [0.732, 4.48, 16.621], [0.132, 9.023, 19.452], [3.593, 0.939, 14.279], [5.898, 7.685, 19.794], [5.812, 7.347, 14.659], [10.187, 8.678, 13.642], [4.038, 5.349, 14.473], [9.65, 4.215, 18.343], [2.328, 9.357, 15.985], [10.43, 2.006, 17.252], [8.512, 9.797, 14.366], [4.784, 2.936, 14.309], [0.226, 9.784, 17.022], [1.774, 5.664, 15.042], [2.955, 4.154, 20.885]]}, "run_times": ["melt and quench of 2 cells with the learned potential PET-MAD, 64 runs (168 atoms): 2,776 to 5,001 s each on 4 vCPUs (AMD EPYC, Intel Xeon).", "r²SCAN relaxation, 127 runs (168 atoms): 162 to 802 s each on 16 vCPUs (AMD EPYC, Intel Xeon).", "HSE06 single point, 4 runs (168 atoms): 509 to 933 s each on 16 vCPUs (AMD EPYC, Intel Xeon)."]}